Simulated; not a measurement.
{"formula": "Ba2CrTaO6", "space_group": "P6_3/mmc", "property": "Bader charges", "method": {"name": "r²SCAN+U (U = 1 eV on Cr), with Bader's analysis of the density", "program": "our DFT code", "known_error": "In our tests on over 100 crystals, our DFT code's and VASP's mean charges of an element differed by 0.01 e in the median, and by about 0.3 e at most, in perchlorates, where our DFT code's match a calculation with all the electrons."}, "notes": ["Sites are numbered by element in the order of the structure's list, and are given only where an element's atoms differ by 0.05 e or more.", "A Bader charge is not an oxidation state: in a salt it's usually smaller, and in an alloy it also counts how the atoms share the space.", "Our own script averages the atoms' charges, and gives any maximum of the density on a bond between two like atoms of a non-metal or metalloid to those atoms.", "The values leave out spin–orbit coupling.", "The remaining notes are on the crystal's structure and ground state.", "In our tests on oxides, the gap in r²SCAN with a U missed measured ones by 0.5 eV on average, and was about as often too wide as too narrow.", "r²SCAN+U can choose the wrong magnetic order, or give one to a crystal that really has none."], "values": {"mean_charges_e": {"Ba": 1.59, "Cr": 1.83, "Ta": 2.97, "O": -1.33}, "charges_of_unlike_sites_e": {"O1": -1.36, "O2": -1.3, "O3": -1.33}, "mean_basin_volumes_Å3": {"Ba": 21.3, "Cr": 7.7, "Ta": 9.0, "O": 12.6}}, "structure": {"cell": {"a": 5.749, "c": 18.85}, "sites": [["Ba", "2a", 0, 0, 0], ["Ba", "2c", "1/3", "2/3", 0.25], ["Ba", "4f", "1/3", "2/3", 0.6416], ["Cr", "4e", 0, 0, 0.1829], ["Ta", "4f", "1/3", "2/3", 0.064], ["O", "6g", 0.5, 0, 0], ["O", "6h", 0.8496, 0.6992, 0.25], ["O", "12k", 0.1699, 0.3398, 0.1209]], "relaxed_in": "r²SCAN+U (U = 1 eV on Cr)", "starting_structure": "a calculated one from the Materials Project"}, "ground_state": {"method": "r²SCAN+U", "program": "our DFT code", "energy_above_hull_meV_per_atom": 0, "magnetic_order": "antiferromagnetic"}, "run_times": {"this_property": ["Our DFT code, r²SCAN+U single point with Bader charges (80 atoms, 48 k-points, spin-polarised): 3.5 min on 16 vCPUs (AMD EPYC)."]}}